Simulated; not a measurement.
{"step": "Al(C2H5)3* → Al(C2H5)2* + C2H5*", "covered_by": "CH2CHCH2*, 3 in the cell, or 2.9 a nm²", "face": "IrAl(110)", "about": "Part of a network of reactions for the thermal atomic layer deposition of IrAl on itself. The slab was cut from the crystal at rev-vdW-DF2's lattice (a = 3.006 Å), and is 6.5 Å thick, with its lowest 50% of atoms held and Al and Ir outermost. In rev-vdW-DF2 it had the lowest surface energy, by only 1 to 3%, of 8 endings of 5 low-index faces that aren't polar, each in its smallest cell, at chemical potentials midway between those of the film's equilibria with its two neighbouring solids. In rev-vdW-DF2's tests of this slab with Cl, CO and an adatom, a finer k-mesh than the energies' moved an energy of adsorption by up to 0.04 eV (2.2%), a wider cell (where the site was the same) by 0.02 eV (1.0%), and more held layers by 0.08 eV (4.1%), where the percentages are of those energies' mean size.", "method": "Plane-wave PAW DFT in our DFT code. rev-vdW-DF2 made the structures and vibrations, from starts that learned potentials proposed, and r²SCAN+rVV10, optB88-vdW and RPBE are single points on those structures. optB88-vdW is close kin to rev-vdW-DF2, so their agreement shows little. RPBE has no dispersion, so it binds large fragments too weakly, to the slab and to each other. A star marks what is adsorbed. Energies are electronic, with no zero-point energy unless they say so. PET-MAD ran with D3 dispersion. The slab is Al32Ir32, with its lowest 32 atoms held, in a cell of 1.02 nm² by 25 Å, with a dipole correction. Its k-mesh is 2×2 shifted for structures and 3×3 for energies, which are extrapolated from a Gaussian smearing of 0.2 eV. Each energy had a search for lower electronic states. rev-vdW-DF2's also tested for a magnet, and the other methods have spin only where it found one. In a bond or a structure the slab's atoms are marked (s) and the layer's (l), and z is from the slab's highest atom under the layer alone. Atoms count as bonded within 1.22 times the sum of their covalent radii plus 0.1 Å, and hollows of different stacking aren't told apart. Wavenumbers are with the slab held still, so by the reduced mass the stretch of a bond to one of its atoms is too low, by up to about half where that atom is much the lighter. The layer is held still too, so the stretch of a heavy atom's bond to one of its light atoms can be several times too low. The layer's copies are spectators, and whatever the equation names is added to them. Every structure has that same count, which stay whole on the slab but are arranged anew, and its energy is taken against the layer alone, as its own search arranged it, which needn't be the lowest way. What is added can squeeze the spectators into the rest of a small cell, which can cost more than on a wide face at this coverage. Only a metal atom that is added, bare or in a complex, may bond to spectators, and not if one of its ligands is their like. Any other bond to one counts as another species, and so as another step. Whether such a layer would form, or last at a process's temperature, isn't tested here. Each reactant and product is at its lowest found, in a cell of its own with the whole layer. But Al(C2H5)3* was sought by landing the free molecule, so a lower form may lie behind a barrier. A path may pass through such a form, and the values still count from the given one.", "the_layer_alone_in_rev-vdW-DF2": {"copies_by_their_bonds": {"C to 1 Ir (×3)": 3}}, "search": "The learned potential PET-MAD began 18 scans and 40 guesses with the bonds half made, tried tops in 96 further arrangements of the spectators, and refined the lowest. DFT tried 2 of its lowest paths, and a lower one may exist. Moves between sites, of the spectators too, are taken to be faster than the step.", "known_errors": ["Against 15 barriers of small molecules on Ru, Rh, Ir and NiAl, derived from measurements (three are those of functionals that match molecular beams, one of them RPBE), the mean absolute error was 0.41 eV (46% of the mean size) in rev-vdW-DF2, 0.50 (55%) in r²SCAN+rVV10, 0.35 (39%) in optB88-vdW and 0.16 (18%) in RPBE. On average rev-vdW-DF2 put the 7 from the gas 0.56 eV (77%) too low, the 5 splittings on the surface 0.29 eV (31%) too low and the 3 recombinations 0.28 eV (22%) too high. In rev-vdW-DF2, 29 differences between them of over 0.2 eV (0.87 on average) were 58% off, and 86% had the right sign. So rev-vdW-DF2 missed our pass mark (0.2 eV and 25%, with differences under 50% off and 85% right in sign). RPBE met it. Trends between faces are barely tested. No measured case had a halogen, a precursor or a large ligand, or was on Mo or a silicide.", "In all 26 whole reactions that were checked against tabulated enthalpies (of metal halides, carbonyls and RuO₄), all four methods put the way from the gaseous precursor to the film too far uphill, by a mean 1.6 to 1.9 eV a molecule (47% to 57% of the mean size). Their spread doesn't show this error, and how it's shared among the steps is unknown.", "That check is of clean faces. Among spectators only two values were checked, water's binding among O on Ru and CO's barrier to burning among O on Rh (with 0.44 of a layer, against the measured 0.5), and the mean absolute error was 0.18 eV (20% of the mean size) in rev-vdW-DF2, 0.33 (37%) in r²SCAN+rVV10, 0.18 (21%) in optB88-vdW and 0.27 (30%) in RPBE. These are too few for a pass.", "A lower arrangement may exist. A fragment that is no step's reactant has seldom had such a start.", "Of 161 random states and tops on covered faces, a search twice as long from another seed found one lower by over 0.1 eV for 29 (18%), by 1.12 eV at most, and only a higher one for 25. It found one for 1 of the 2 that had none.", "In 14 random cases with no spin in the narrower cells, VASP's r²SCAN+rVV10 gave the saddles' heights over their two ends within 0.008 eV of this program's on average (1.0% of their mean size), and 0.04 eV at worst."], "outcome": "In DFT a rough band between a minimum of the reactants and one of the products showed no saddle above both, so the top is the highest minimum on it.", "top_above_the_reactants_eV": {"covered": {"rev-vdW-DF2": 1.02, "r²SCAN+rVV10": 0.82, "optB88-vdW": 1.25, "RPBE": 1.36, "range": "0.54 eV, 49% of their mean size (0.43 eV without RPBE)"}}, "top_above_the_free_molecule_eV": {"covered": {"rev-vdW-DF2": 0.02, "r²SCAN+rVV10": -0.41, "optB88-vdW": 0.11, "RPBE": 2.47, "range": "2.88 eV, 383% of their mean size (0.52 eV without RPBE)", "signs": "differ"}}, "entrance": "PET-MAD pressed the molecule through the layer onto the slab and lifted it off in several ways, and DFT relaxed only the highest point of the lowest one or two, with the height of its centre held and springs that keep its bonds from stretching far, which can raise it. A point whose layer then moved by over 0.8 Å is passed over, so the easiest way in may be lower. It lay 4.2 Å from the slab, and at -0.30 eV against the free molecule in rev-vdW-DF2. So no clear barrier over the gas was seen, but the potential may hide one further in.", "rates": {"about": "By transition-state theory, at kT/h over the highest in free energy of the top and the two sides, with no tunnelling, diffusion or count of equivalent paths. Where two fragments meet, a constant is per site, and is to be multiplied by both coverages. The adsorbate's atoms vibrate harmonically on a rigid slab, with imaginary modes and those under 50 cm⁻¹ raised to that, which understates the entropy of what is loosely bound. They leave out the layer's own vibrations and the entropy of its arrangements. The products apart have no energy here, so no rise to them is counted.", "°C": [200, 300, 400], "forward": {"rev-vdW-DF2_zero_point_change_to_the_top_eV": 0.06, "rev-vdW-DF2_prefactor_over_the_top_at_300_°C_per_s": "1.6e+12", "log10_rate_constant_per_s": {"rev-vdW-DF2": [0.7, 2.7, 4.2], "r²SCAN+rVV10": [2.8, 4.5, 5.6], "optB88-vdW": [-1.7, 0.7, 2.5], "RPBE": [-2.9, -0.3, 1.6], "range": [5.7, 4.8, 4.0], "range_without_RPBE": [4.5, 3.8, 3.1]}}, "from_the_gas": {"about": "Of an ideal gas that is trapped at every collision, and then either leaves or takes this step, on 15 sites a nm². It assumes a free way to where the path begins, which may be a ready hole in the layer, so the real chance may be orders of magnitude lower.", "collisions_per_site_and_s_at_10_Pa": [7600.0, 6900.0, 6300.0], "log10_chance_per_collision_if_the_way_in_is_free": {"rev-vdW-DF2": [-9.2, -8.8, -8.5], "r²SCAN+rVV10": [-4.5, -5.0, -5.3], "optB88-vdW": [-10.1, -9.6, -9.2], "RPBE": [-35.3, -30.3, -26.9], "range": [30.8, 25.3, 21.6], "range_without_RPBE": [5.6, 4.6, 3.9]}}}, "in_rev-vdW-DF2": {"apart": {"Al(C2H5)3*": "Al to 1 Ir"}, "along_the_path": {"before": {"eV_against_the_top_on_the_structures_mesh": 0.0, "parting_Al1–C2_Å": 2.6, "bonded": "Al to 1 Al and 2 Ir; C to 1 Ir"}, "top": {"eV_against_the_top_on_the_structures_mesh": 0.0, "parting_Al1–C2_Å": 2.6, "bonded": "Al to 1 Al and 2 Ir; C to 1 Ir"}, "after": {"eV_against_the_top_on_the_structures_mesh": -0.07, "parting_Al1–C2_Å": 3.26, "bonded": "Al to 1 Al and 1 Ir; C to 1 Ir"}}, "at_the_top": {"bonds_to_the_slab_Å": {"Al1–Ir(s)": [2.53, 3.12], "Al1–Al(s)": [2.87], "C2–Ir(s)": [2.21]}, "own_bonds_Å": {"C2–C5": 1.53, "Al1–C9": 2.02, "C9–C12": 1.53, "Al1–C16": 2.1, "C16–C19": 1.54}, "bader_charge_e": 0.3, "bader_charges_e": {"Al1": 2.07, "C2": -0.24, "C5": -0.0, "C9": -0.62, "C12": 0.04, "C16": -0.62, "C19": 0.03}, "work_function_eV": {"the_layer_alone": 3.97, "with_it": 4.01}, "wavenumbers_cm-1": "72 84 105 129 138 150 151 158 167 178 194 221 229 243 285 288 321 330 415 473 521 559 625 638 879 913 915 939 941 956 966 1004 1016 1135 1173 1177 1207 1228 1231 1355 1360 1365 1388 1397 1415 1440 1443 1448 1450 1458 1463 2870 2903 2905 2911 2918 2923 2931 2951 2958 2964 2974 2976 2998 3007 3091", "to_the_nearest_spectators_Å": ["H3–H(l) 1.88", "Al1–H(l) 2.59", "Al1–H(l) 2.84"], "structure_Å": "Al1 0.00 0.00 2.25; C2 -2.20 -1.39 2.18; H3 -2.81 -2.29 2.31; H4 -1.31 -1.62 2.78; C5 -2.95 -0.23 2.83; H6 -3.02 -0.37 3.93; H7 -3.96 -0.15 2.43; H8 -2.48 0.75 2.66; C9 -0.21 0.98 4.00; H10 0.86 1.13 4.28; H11 -0.53 0.16 4.67; C12 -1.00 2.23 4.36; H13 -0.85 2.51 5.42; H14 -2.08 2.10 4.22; H15 -0.69 3.11 3.77; C16 0.98 -1.71 2.96; H17 1.73 -2.10 2.26; H18 0.23 -2.52 2.97; C19 1.60 -1.64 4.37; H20 2.12 -2.58 4.63; H21 0.83 -1.48 5.14; H22 2.33 -0.83 4.48; Al(s) 0.96 -1.44 -0.05; Ir(s) 0.01 1.01 -0.07; Ir(s) -1.69 -1.39 0.03; H(l) -2.71 -4.17 2.47; H(l) 2.58 -0.22 2.34; H(l) 0.90 2.69 2.41"}}, "notes": ["On the clean face's lowest proposed path DFT found no saddle, as it only falls towards the products, so there is no top to compare.", "In RPBE the reactant lies above the free molecule at this structure, so barriers and rates from that state mean little there."], "doubts": ["Some of these results are doubtful; see the notes after them."], "notes_on_the_results": {"doubts": ["In rev-vdW-DF2 2 of 6 starts of Al(C2H5)3* didn't stay as they were. The lowest of those became Al(C2H5)2* + C2H5*, 0.23 eV below the given state, which may be short-lived.", "On PET-MAD 19 of 56 starts of Al(C2H5)3* broke up, so it may split where it reaches the slab, as most of those starts put it in a ready hole in the layer. Its state is only the lowest that stayed whole.", "Al(C2H5)3* on the clean face is 0.10 eV higher in rev-vdW-DF2 in the lowest pose found with no bond past the usual limit.", "In rev-vdW-DF2 1 of 5 starts of Al(C2H5)3* on the clean face didn't stay as they were. The lowest of those became Al(C2H5)2* + C2H5*, 0.34 eV below the given state, which may be short-lived.", "On PET-MAD 25 of 112 starts of Al(C2H5)3* on the clean face broke up, so it may split as it lands. Its state is only the lowest that stayed whole.", "Another path has a saddle in rev-vdW-DF2, at +0.62 eV from this top."]}, "run_times": ["a search for a fragment's layers with the learned potential PET-MAD (144 atoms): 3,051 s on 16 vCPUs (AMD EPYC).", "anneals by molecular dynamics, and relaxations with a learned potential, and not DFT (88 atoms): 95 s on one shared H100.", "relaxations with a learned potential, and not DFT (88 atoms): 2 s on one shared H100.", "rev-vdW-DF2 relaxation of a slab in our DFT code, 5 runs (88 atoms): 91 to 160 s each on 16 vCPUs (AMD EPYC, Intel Xeon).", "rev-vdW-DF2 single point on a slab in our DFT code, with a search for lower electronic states, 3 runs (88 to 110 atoms): 20 to 283 s each on 16 vCPUs (AMD EPYC).", "a search for a fragment's poses with the learned potential PET-MAD (86 atoms): 1,029 s on 16 vCPUs (AMD EPYC).", "a search for a step's saddles with the learned potential PET-MAD, 2 runs (86 to 110 atoms): 466 to 2,321 s each on 16 vCPUs (AMD EPYC).", "a search for a fragment's poses among spectators with the learned potential PET-MAD (110 atoms): 1,598 s on 16 vCPUs (Intel Xeon).", "rev-vdW-DF2 search for a saddle and its ends in our DFT code, with the learned potential PET-MAD choosing the steps (110 atoms): 849 s on 16 vCPUs (AMD EPYC).", "r²SCAN+rVV10 single point on a slab in our DFT code, with a search for lower electronic states, 2 runs (88 to 110 atoms): 95 to 162 s each on 16 vCPUs (AMD EPYC).", "optB88-vdW single point on a slab in our DFT code, with a search for lower electronic states, 2 runs (88 to 110 atoms): 60 to 61 s each on 16 vCPUs (AMD EPYC).", "RPBE single point on a slab in our DFT code, with a search for lower electronic states, 2 runs (88 to 110 atoms): 39 to 47 s each on 16 vCPUs (AMD EPYC, Intel Xeon).", "rev-vdW-DF2 force constants of an adsorbate by finite differences in our DFT code, 4 runs (110 atoms): 464 to 1,165 s each on 16 vCPUs (AMD EPYC, Intel Xeon)."]}